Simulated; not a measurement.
{"formula": "SiC", "space_group": "F-43m", "property": "relaxed structure and ground state", "method": {"name": "vdW-DF-cx", "program": "VASP 6.6.1", "in_general": "The crystal is relaxed with density functional theory in VASP, a plane-wave PAW code, using vdW-DF-cx, a nonlocal van der Waals functional, with spin. DFT starts from a learned potential's guess (PET-MAD or PET-OMat) where that lies near the starting structure, and from the starting structure too where the guess goes far. A few collinear magnetic orders are tried wherever a moment survives, and the relaxation keeps the starting symmetry unless such an order lowers it. All this is at 0 K, for perfectly ordered crystals, without zero-point energy, spin–orbit coupling or a Hubbard U. VASP gives the energies, forces and stresses, and our own optimiser moves the atoms and the cell, with the stress corrected for the finite cutoff."}, "values": {"volume_Å3_per_atom": 10.43, "density_g_per_cm3": 3.19, "formation_energy_eV_per_atom": -0.285, "band_gap_eV": 1.32, "least_direct_gap_eV": 4.5, "magnetic_order": "none"}, "structure": {"cell": {"a": 4.369}, "sites": [["Si", "4a", 0, 0, 0], ["C", "4c", 0.25, 0.25, 0.25]], "relaxed_in": "vdW-DF-cx", "starting_structure": "a measured one from the Crystallography Open Database", "before_relaxation": {"space_group": "F-43m", "cell": {"a": 4.358}, "sites": [["Si", "4a", 0, 0, 0], ["C", "4c", 0.25, 0.25, 0.25]]}}, "measured": ["Measured at an unlisted temperature: a = 4.358 Å (Burdick and Owen, Journal of the American Chemical Society, 1918; COD 1011031). Cells that old were often given in kX units, and so may be 0.2% too short. The relaxed volume is 0.8% larger."], "notes_on_the_results": {"notes": ["Relaxed SiC: space group F-43m, 2 atoms in the primitive cell, 10.43 Å³ per atom, 3.19 g/cm³", "Neighbours: Si has 4 C at 1.89 Å [SiC₄ tetrahedron]. C has 4 Si at 1.89 Å. The shortest Si–Si distance is 3.09 Å.", "Formation energy: −0.285 eV per atom, from Si (space group Fd-3m) and graphite (space group P6_3/mmc).", "Magnetism: no moments survive from a start with parallel spins.", "Band gap (vdW-DF-cx): 1.32 eV, indirect, from Γ to X. The least direct gap is 4.50 eV, at X."]}, "run_times": {"this_calculation": ["VASP, vdW-DF-cx single point, 2 runs (2 atoms): 8 s (10×10×10 k-mesh) and 9 s (6×6×6 k-mesh, spin-polarised, light settings) on 16 vCPUs.", "The learned potential PET-OMat, finite-difference Hessian to precondition DFT's relaxation (2 atoms): 10 s on 4 vCPUs (AMD EPYC).", "VASP, vdW-DF-cx relaxation (2 atoms, 6×6×6 k-mesh, 3 steps): 17 s on 16 vCPUs (Intel Xeon).", "VASP, vdW-DF-cx single point with band energies (2 atoms, 432 k-points, bands at 151 k-points): 19 s on 16 vCPUs (AMD EPYC).", "Together these used 15 vCPU-minutes."]}}